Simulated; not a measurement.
{"formula": "NaSn2", "space_group": "C2/m", "property": "effective masses", "method": {"name": "r²SCAN without spin–orbit coupling or phonons, as the bare bands' conductivity masses, averaged over each edge's carriers at 300 K", "program": "The DFT code and BoltzTraP2 26.3.1", "known_error": "Our tests don't cover masses that fail their checks, or that are from a gap under 0.1 eV."}, "notes": ["Carrier masses, by BoltzTraP2 on the DFT code's bands in r²SCAN without spin–orbit coupling, whose gap is 0.08 eV. They are averaged over the carriers in all of a band edge's valleys at 300 K, with one relaxation time. Below, k is in the reciprocal axes of the conventional cell. The figures in these notes are only a guide, and aren't given as values."], "caution": "Some of these results are doubtful; see the notes after them.", "structure": {"cell": {"a": 13.569, "b": 6.935, "c": 15.448, "beta": 102.61}, "sites": [["Na", "4g", 0, 0.2503, 0], ["Na", "4i", 0.1233, 0, 0.4366], ["Na", "4i", 0.2283, 0, 0.9113], ["Na", "4i", 0.415, 0, 0.583], ["Sn", "4i", 0.1735, 0, 0.1149], ["Sn", "4i", 0.3841, 0, 0.1157], ["Sn", "8j", 0.0448, 0.2136, 0.7468], ["Sn", "8j", 0.1534, 0.2855, 0.6064], ["Sn", "8j", 0.1695, 0.2843, 0.2528]], "relaxed_in": "r²SCAN", "starting_structure": "a measured one from the Crystallography Open Database"}, "values": {"electron_mass_mₑ": null, "hole_mass_mₑ": null}, "ground_state": {"method": "r²SCAN", "program": "dft", "energy_above_hull_meV_per_atom": 12, "magnetic_order": "none"}, "notes_on_the_results": {"notes": ["Electrons, whose edge lies at the zone-boundary point k = (1, 0, 0): 0.21 mₑ along a, 0.30 along b and 19.3 normal to the ab plane, with a harmonic mean of 0.36. Their density-of-states mass, with all bands and valleys, is 0.67 mₑ. At the edge's own wavevector, the next band lies 0.11 eV higher. Among the states within 0.1 eV of the edge, that vertical distance falls to about 0.04 eV.", "Holes, whose edge lies at a point near k = (0.04, 0, −0.25): 0.16 mₑ along b, 0.20 at 3° from a and 1.22 at 3° from the normal to the ab plane, with a harmonic mean of 0.25. Their density-of-states mass, with all bands and valleys, is 0.94 mₑ. At the edge's own wavevector, the next band lies 0.21 eV lower. Among the states within 0.1 eV of the edge, that vertical distance falls to about 0.02 eV.", "With a gap under 0.1 eV the masses are unsure, since a slight error in the levels could close it, or change a light mass greatly.", "The remaining notes are on the crystal's structure and ground state.", "The ground state's band edges weren't searched for again with spin–orbit coupling, so its gap with that may be too wide.", "In r²SCAN, a gap as narrow as this crystal's is often half the real one, or less."]}, "run_times": {"this_property": ["r²SCAN single point with band energies, 7 runs (24 atoms, 36 k-points): from 13 s (bands at 1 k-point) to 3.1 min (bands at 320 k-points) on 16 vCPUs (Intel Xeon), summing to 12 min.", "BoltzTraP2, band interpolation and Boltzmann transport (24 atoms, 6 bands, 671 irreducible k-points): 14 s on 4 vCPUs (AMD EPYC).", "Together these used 3.2 vCPU-hours."]}}